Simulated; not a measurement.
{"formula": "Bi2Ge3Te6", "space_group": "R-3m", "property": "band gap", "method": {"name": "HSE06, without phonons or spin–orbit coupling, but for the values that name the coupling", "program": "dft", "known_error": "In our tests on 56 compounds of Tl, Pb or Bi, HSE06 without spin–orbit coupling missed the measured gap by 0.5 eV on average, and was usually too wide."}, "notes": ["The change that spin–orbit coupling makes to the gap is from HSE06 made self-consistent with it.", "The gap with the coupling is the one to compare with measurement.", "In our tests on 16 gaps under 4 eV, HSE06 with the coupling was 0.2 eV narrower than measured on average, and it can be 1 eV narrower in an ionic crystal.", "Coordinates of k are in the reciprocal axes of the conventional cell.", "The remaining notes are on the crystal's structure and ground state.", "The ground state's two gaps alone don't show whether spin–orbit coupling has inverted the bands."], "caution": "Some of these results are doubtful; see the notes after them.", "values": {"band_gap_eV": 0.94, "gap_type": "direct", "valence_top_at": "zone-boundary point k = (0, 0, 1.5)", "conduction_bottom_at": "zone-boundary point k = (0, 0, 1.5)", "least_direct_gap_eV": 0.94, "band_gap_with_spin_orbit_eV": 0.16, "least_direct_gap_with_spin_orbit_eV": 0.16}, "measured": ["Measured: band gap 0.24 eV (0 K, intrinsic conductivity against temperature).", "Measured: band gap 0.24 eV (0 K)."], "structure": {"cell": {"a": 4.282, "c": 62.696}, "sites": [["Bi", "6c", 0, 0, 0.4475], ["Ge", "3a", 0, 0, 0], ["Ge", "6c", 0, 0, 0.2795], ["Te", "6c", 0, 0, 0.0803], ["Te", "6c", 0, 0, 0.191], ["Te", "6c", 0, 0, 0.3602]], "relaxed_in": "r²SCAN+rVV10", "starting_structure": "a guess, made by putting other elements into another crystal's structure, and relaxing or resizing it with learned potentials"}, "ground_state": {"method": "r²SCAN+rVV10", "program": "dft", "energy_above_hull_meV_per_atom": 43, "band_gap_eV": 0.66, "band_gap_with_spin_orbit_eV": 0.06, "magnetic_order": "none"}, "notes_on_the_results": {"notes": ["In so narrow a gap the coupling may have inverted the bands, which this calculation doesn't check."]}, "run_times": {"this_property": ["HSE06 single point with band energies, 2 runs (11 atoms): 41 s (25 k-points, bands at 10 k-points) and 56 s (49 k-points, bands at 9 k-points) on 16 vCPUs (AMD EPYC).", "HSE06+SOC single point with band energies, 4 runs (11 atoms, 49 k-points): from 3.4 min (bands at 1 k-point) to 4.2 min (bands at 3 k-points) on 32 vCPUs (AMD EPYC), summing to 16 min.", "Together these used 8.8 vCPU-hours."]}}